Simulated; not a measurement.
{"formula": "La3Se4", "space_group": "I-43d", "property": "relaxed structure and ground state", "method": {"name": "rev-vdW-DF2", "program": "VASP 6.6.1", "in_general": "The crystal is relaxed with density functional theory in VASP, a plane-wave PAW code, using rev-vdW-DF2, a nonlocal van der Waals functional, with spin. DFT starts from a learned potential's guess (PET-MAD or PET-OMat) where that lies near the starting structure, and from the starting structure too where the guess goes far. A few collinear magnetic orders are tried wherever a moment survives, and the relaxation keeps the starting symmetry unless such an order lowers it. All this is at 0 K, for perfectly ordered crystals, without zero-point energy, spin–orbit coupling or a Hubbard U. VASP gives the energies, forces and stresses, and our own optimiser moves the atoms and the cell, with the stress corrected for the finite cutoff."}, "structure": {"cell": {"a": 9.036}, "sites": [["La", "12a", 0.375, 0, 0.25], ["Se", "16c", 0.0758, 0.0758, 0.0758]], "relaxed_in": "rev-vdW-DF2", "starting_structure": "a measured one from the Crystallography Open Database", "before_relaxation": {"space_group": "I-43d", "cell": {"a": 9.06}, "sites": [["La", "12a", 0.375, 0, 0.25], ["Se", "16c", 0.075, 0.075, 0.075]]}}, "values": {"volume_Å3_per_atom": 26.35, "density_g_per_cm3": 6.59, "formation_energy_eV_per_atom": -2.081, "band_gap_eV": 0.0, "magnetic_order": "none"}, "measured": ["Measured at an unlisted temperature: a = 9.060 Å (Solid Compound of Transition Elements, Int. Conference Stuttgart 1979, page 114, 1973; COD 1537932). The relaxed volume is 0.8% smaller. In the measured cell, the relaxed fractional coordinates put every atom within 0.02 Å of its measured place."], "notes_on_the_results": {"notes": ["Relaxed La₃Se₄: space group I-43d, 14 atoms in the primitive cell, 26.35 Å³ per atom, 6.59 g/cm³", "Neighbours: La has 8 Se (4 at 3.06 and 4 at 3.20 Å). Se has 6 La (3 at 3.06 and 3 at 3.20 Å).", "Formation energy: −2.081 eV per atom, from double hcp La (space group P6_3/mmc) and trigonal Se (space group P3_121).", "Magnetism: no moments. No lower state came from starting with parallel spins.", "Band gap (rev-vdW-DF2): none, so it is a metal. The density of states at the Fermi level, averaged over about 0.1 eV, is 1.02 per eV per atom."]}, "run_times": {"this_calculation": ["VASP, rev-vdW-DF2 single point, 4 runs (14 atoms): from 63 s (4×4×4 k-mesh, light settings) to 2.4 min (4×4×4 k-mesh, spin-polarised, light settings) on 16 vCPUs (Intel Xeon), summing to 6.2 min.", "The learned potential PET-OMat, finite-difference Hessian to precondition DFT's relaxation (14 atoms): 9 s on 4 vCPUs (Intel Xeon).", "VASP, rev-vdW-DF2 relaxation (14 atoms, 4×4×4 k-mesh, 4 steps): 4.1 min on 16 vCPUs (Intel Xeon).", "VASP, rev-vdW-DF2 single point with band energies (14 atoms, 5×5×5 k-mesh, bands at 32 k-points): 5.3 min on 16 vCPUs (Intel Xeon).", "Together these used 4.1 vCPU-hours."]}}